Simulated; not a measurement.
{"formula": "CaAg10In2", "space_group": "Fmmm", "property": "Bader charges", "method": {"name": "r²SCAN, with Bader's analysis of the density", "program": "our DFT code", "known_error": "In our tests on over 100 crystals, our DFT code's and VASP's mean charges of an element differed by 0.01 e in the median, and by about 0.3 e at most, in perchlorates, where our DFT code's match a calculation with all the electrons."}, "notes": ["Sites are numbered by element in the order of the structure's list, and are given only where an element's atoms differ by 0.05 e or more.", "A Bader charge is not an oxidation state: in a salt it's usually smaller, and in an alloy it also counts how the atoms share the space.", "Our own script averages the atoms' charges, and gives any maximum of the density on a bond between two like atoms of a non-metal or metalloid to those atoms.", "Electrons between the atoms, as in an electride, count as an atom's unless the density has a maximum there."], "values": {"mean_charges_e": {"Ca": 1.47, "Ag": -0.19, "In": 0.21}, "charges_of_unlike_sites_e": {"Ag1": -0.14, "Ag2": -0.25, "Ag3": -0.15}, "mean_basin_volumes_Å3": {"Ca": 15.4, "Ag": 20.2, "In": 19.8}}, "structure": {"cell": {"a": 5.602, "b": 13.312, "c": 13.798}, "sites": [["Ca", "4a", 0, 0, 0], ["Ag", "8e", 0.25, 0.25, 0], ["Ag", "16m", 0, 0.1085, 0.3944], ["Ag", "16m", 0, 0.1804, 0.1719], ["In", "8d", 0.25, 0, 0.25]], "relaxed_in": "r²SCAN", "starting_structure": "a calculated one from the Alexandria database"}, "ground_state": {"method": "r²SCAN", "program": "our DFT code", "energy_above_hull_meV_per_atom": 73, "magnetic_order": "none"}, "run_times": {"this_property": ["Our DFT code, r²SCAN single point with Bader charges (13 atoms, 375 k-points): 18 s on 16 vCPUs (Intel Xeon)."]}}